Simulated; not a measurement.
{"material": "amorphous Si₅₃B₄₇ at 2.292 g/cm³", "family": "covalent amorphous films", "design": {"base": "B", "second": "Si", "second_percent": 53, "third": null, "third_percent": 0, "fourth": null, "fourth_percent": 0, "packing": 97}, "nominal_atomic_percent": {"B": 47.0, "Si": 53.0}, "method": "Learned potentials (NEPs) cooled 6 melts of about 100 atoms (starting temperature 2200 to 2500 K) at 4.8 to 5.5 K/ps, at the design's density. Of several coolings of each, the amorphous one of lowest energy was annealed by the learned potential PET-MAD. The amorphous ones were 6 from NEP89. r²SCAN+rVV10 then relaxed each glass's atoms at 0 K. Springs hindered gas molecules from forming while it was hot, and where there is Si they also hinder any O from bonding to C or H. The density is an input. So fast a quench leaves far more dangling bonds than a real film has, and the composition may really crystallise or unmix. VASP then calculated the cells in r²SCAN+rVV10 at one k-point, without spin. A cell counts as relaxed if no force is over 0.15 eV/Å. A learned potential proposes how the ions follow a strain or a field, and directions in which it slides are pinned. That can leave one cell's modulus a fifth too high. The moduli are Voigt's averages, an upper bound. Neighbours are counted within 0.4 Å of the sum of their covalent radii but not across four-membered rings, and their means are over the atoms other than hydrogen. The mean bond length averages each kind of bond's median, and leaves out bonds to hydrogen. The formation energy is from the elements' crystals and molecules, whose runs had their own cutoff and k-meshes, with no correction. The electrons' responses are plain r²SCAN's. The spectrum is of independent electrons on a finer mesh, with the empty bands raised by HSE06's shift. The index is at 633 nm, from ε∞ in a finite field, with that spectrum's dispersion. A defect's absorption can pull a cell's index below √ε∞.", "check_against_measurements": {"summary": "Against measurements on deposited films, at their measured densities, this method's mean error, and its root-mean-square error in a change, were: Young's modulus 15% high and 31% (9 cases, and 4 with no value); index 31% high and 76% (10 cases, and 7 with no value); dielectric constant κ 4% low and 23% (13 cases, and 1 with no value). Over amorphous materials of all sorts, they were 1% high and 2% for 50 bond lengths, and 1% high and 13% for 53 coordination numbers. The index did no better than predicting no change. No formation energy or thermal conductivity was compared.", "properties": {"Young's modulus": {"bar": "missed, with an error in a change of 31%, against a bar of 22% and 143% for predicting no change", "least_change_taken_as_resolved": "37%"}, "dielectric constant κ": {"bar": "missed, with an error in a change of 23%, against a bar of 15% and 40% for predicting no change", "least_change_taken_as_resolved": "27%"}, "mean bond length": {"bar": "missed, with an error in a change of 2.7% among films, against a bar of 2% and 22% for predicting no change", "least_change_taken_as_resolved": "4%"}, "mean coordination number": {"bar": "missed, with an error in a change of 13% (15% among films), against a bar of 10% and 69% for predicting no change", "least_change_taken_as_resolved": "17%"}}, "failed": {"refractive index": "an error in a change of 76%, against a bar of 3.5% and 18% for predicting no change"}}, "density_g_per_cm3": {"mean": 2.292, "standard_error": 0.0, "cells": 6}, "youngs_modulus_gpa": {"mean": 150.492, "standard_error": 3.618, "cells": 6}, "mean_coordination": {"mean": 4.767, "standard_error": 0.036, "cells": 6}, "mean_bond_length_angstrom": {"mean": 2.061, "standard_error": 0.003, "cells": 6}, "formation_energy_ev_per_atom": {"mean": 0.293, "standard_error": 0.012, "cells": 6}, "pressure_gpa": {"mean": -3.654, "standard_error": 0.5, "cells": 6}, "reuss_lower_bound_on_youngs_modulus_gpa": 145.862, "neighbours": {"B": {"B": {"number": 3.667, "median_distance_angstrom": 1.79}, "Si": {"number": 1.773, "median_distance_angstrom": 2.072}}, "Si": {"B": {"number": 1.572, "median_distance_angstrom": 2.072}, "Si": {"number": 2.597, "median_distance_angstrom": 2.387}}}, "notes_on_the_results": {"remarks": ["Cell 1 gave no response to a field. Its gap in r²SCAN is under 0.25 eV, which is too narrow for a finite field.", "Cell 2 gave no response to a field. The electrons didn't reach self-consistency.", "Cell 3 gave no response to a field. Its ε∞ was very uneven or far too large, as a level in the gap can make it, and is left out.", "Cell 4 gave no response to a field. Its ε∞ was very uneven or far too large, as a level in the gap can make it, and is left out.", "HSE06's highest filled and lowest empty levels at Γ, which may be a defect's, lie 0.29, 0.23, 0.80, 0.33 eV apart in the cells. It puts the six levels on each side of the gap 0.35 eV further apart, on average, than r²SCAN does."]}, "run_times": ["melt and quenches on learned NEPs in LAMMPS, and an anneal on PET-MAD-S 1.6, 6 runs (98 to 102 atoms): 4,352 to 4,834 s each on 4 vCPUs (AMD EPYC).", "r²SCAN+rVV10 relaxation in VASP, 6 runs (98 to 102 atoms): 378 to 835 s each on 16 vCPUs (AMD EPYC).", "r²SCAN response to a field in VASP, with no result, 2 runs: 32 to 2,284 s each on 16 vCPUs (AMD EPYC, Intel Xeon).", "r²SCAN+rVV10 elastic constants in VASP, 6 runs (98 to 102 atoms): 551 to 1,012 s each on 16 vCPUs (AMD EPYC, Intel Xeon).", "HSE06 levels in VASP, 4 runs (98 to 102 atoms): 63 to 81 s each on 16 vCPUs (AMD EPYC, Intel Xeon).", "r²SCAN optical spectrum in VASP, 4 runs (98 to 102 atoms): 220 to 437 s each on 16 vCPUs (AMD EPYC, Intel Xeon).", "r²SCAN response to a field in VASP, 2 runs (98 to 102 atoms): 1,134 to 2,135 s each on 16 vCPUs (AMD EPYC, Intel Xeon).", "r²SCAN+rVV10 force constants in VASP, 2 runs (98 to 102 atoms): 586 to 591 s each on 16 vCPUs (AMD EPYC, Intel Xeon)."]}